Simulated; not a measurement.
{"formula": "Hg4CdTeSe4", "space_group": "I-4m2", "property": "electric field gradients and quadrupole couplings", "method": {"name": "r²SCAN+rVV10", "program": "dft", "known_error": "These runs use's own PAW data, which differ from the ground state's."}, "notes": ["The gradients are for atoms at rest. Vzz is the tensor's principal value of largest size. A coupling is the size of eQVzz/h, for the isotope's tabulated quadrupole moment Q (Stone, IAEA, INDC(NDS)-0833, 2021). A site's number counts its element's sites in the structure's order.", "Spin–orbit coupling is left out, which can move the gradients at and beside Hg and Te. In our tests it moved some heavy elements' by next to nothing, and Bi's in Bi₂Se₃ by over half."], "caution": "Some of these results are doubtful; see the notes after them.", "structure": {"cell": {"a": 4.401, "c": 30.958}, "sites": [["Hg", "4e", 0, 0, 0.1942], ["Hg", "4e", 0, 0, 0.4037], ["Cd", "2a", 0, 0, 0], ["Te", "2c", 0, 0.5, 0.25], ["Se", "4f", 0, 0.5, 0.0476], ["Se", "4f", 0, 0.5, 0.6452]], "relaxed_in": "r²SCAN+rVV10", "starting_structure": "a calculated one, made by putting other elements into a structure from the Materials Project or the Crystallography Open Database and relaxing it with the learned potential PET-OMat"}, "values": {"sites": {"Hg1": {"Vzz_1e21_V_per_m2": -2.26, "asymmetry": 0.36, "Vzz_axis": "along c", "isotope": "201Hg", "quadrupole_coupling_size_MHz": 21.1, "highest_NQR_line_MHz": 10.8}, "Hg2": {"Vzz_1e21_V_per_m2": 2.05, "asymmetry": 0.48, "Vzz_axis": "along c", "isotope": "201Hg", "quadrupole_coupling_size_MHz": 19.2, "highest_NQR_line_MHz": 9.94}, "Cd": {"Vzz_1e21_V_per_m2": 1.75, "asymmetry": 0.0}, "Te": {"Vzz_1e21_V_per_m2": 8.66, "asymmetry": 0.0}, "Se1": {"Vzz_1e21_V_per_m2": 6.4, "asymmetry": 0.51}, "Se2": {"Vzz_1e21_V_per_m2": -1.94, "asymmetry": 0.63}}}, "ground_state": {"method": "r²SCAN+rVV10", "program": "dft", "energy_above_hull_meV_per_atom": 23, "magnetic_order": "none"}, "notes_on_the_results": {"notes": ["At Cd, Te, Se1 and Se2, a coarser mesh of k-points may change the gradient by up to a quarter, or by 0.04 × 10²¹ V/m² where it is small.", "We haven't compared a gradient at Hg1 and Hg2 with measurement, so the known error doesn't cover it.", "The remaining notes are on the crystal's structure and ground state.", "The ground state's bands, in r²SCAN+rVV10, touch or overlap only slightly, and that functional can close a real gap."]}, "run_times": {"this_property": ["r²SCAN+rVV10 single point with electric field gradients (10 atoms, 1,323 k-points): 3.9 min on 4 vCPUs (Intel Xeon).", "r²SCAN+rVV10 single point with electric field gradients on a coarser k-mesh as a check (10 atoms, 675 k-points): 4.0 min on 4 vCPUs (Intel Xeon).", "Together these used 31 vCPU-minutes."]}}